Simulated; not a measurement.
{"formula": "Ti2PdCu", "space_group": "I4/mmm", "property": "magnetic ground state among collinear orders", "method": {"name": "r²SCAN", "program": "dft", "known_error": "On metals with no moment on V to Ni or in an f shell in our tests, it told rightly whether a magnet has a net moment or is an antiferromagnet in 4 of 7, gave moments to 7 of 18 that have no magnetic order, and made weak magnets' moments several times too large. Its competing phases and elements may have used any of our builds. Put on one zero, their energies agreed within 0.13 meV per atom in nine of ten, but about one magnetic run in fifty ended in another state."}, "notes": ["The moments are spins alone, and a site's is that within a sphere whose radius is about 0.4 of its atom's shortest bond.", "r²SCAN can give a metal moments that are too large, or that the real one lacks, and can choose the wrong order."], "caution": "Some of these results are doubtful; see the notes after them.", "structure": {"cell": {"a": 3.887, "c": 7.832}, "sites": [["Ti", "4d", 0, 0.5, 0.25], ["Pd", "2a", 0, 0, 0], ["Cu", "2b", 0, 0, 0.5]], "relaxed_in": "r²SCAN", "starting_structure": "a calculated one from the Alexandria database"}, "values": {"magnetic_order": "antiferromagnetic", "kind_of_order_is_decided_in_this_method": true, "net_moment_μB_per_formula_unit": 0.0, "site_moments_μB": {"Ti": [0.67, -0.67]}, "list_of_orders": [{"order": "the ground state's order (spins opposed in none of the Ti–Ti pairs at 2.75 Å, none at 3.89 Å and all at 3.91 Å)", "energy_meV_per_magnetic_atom": -6.1}, {"order": "spins opposed in none of the Ti–Ti pairs at 2.75 Å, none at 3.89 Å and half at 3.91 Å", "energy_meV_per_magnetic_atom": -2.5}, {"order": "parallel spins", "energy_meV_per_magnetic_atom": 0}, {"order": "spins opposed in 1/4 of the Ti–Ti pairs at 2.75 Å, half at 3.89 Å and all at 3.91 Å", "energy_meV_per_magnetic_atom": 4.5}]}, "ground_state": {"method": "r²SCAN", "program": "dft", "energy_above_hull_meV_per_atom": 80}, "notes_on_the_results": {"notes": ["By their coarse meshes of k-points, the list's energies can be several meV off.", "Spins are parallel out to 3.89 Å, and opposed in all of the Ti–Ti pairs at 3.92 Å and in all at 4.78 Å. The spins form alternating (001) layers, 3.9 Å apart.", "This is the lowest state found from 11 collinear starts. The list's distances and energies, per Ti, are from rougher runs with fewer k-points, on the structure relaxed from parallel spins. With the two compared states relaxed and with the full k-points, this state lies 5.0 meV per Ti below parallel spins. The list leaves out further states, from +15.4 up."]}}